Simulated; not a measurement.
{"formula": "NaSn2(AsO4)3", "space_group": "R-3c", "property": "effective masses", "method": {"name": "r²SCAN without spin–orbit coupling or phonons, as the bare bands' conductivity masses, averaged over each edge's carriers at 300 K", "program": "The DFT code and BoltzTraP2 26.3.1", "known_error": "In our tests against HSE06 with spin–orbit coupling, r²SCAN's mean masses were 8% off for the electrons of 12 semiconductors and 13% off for the holes of nine, which were mostly too light."}, "notes": ["A carrier's mass is the harmonic mean over directions.", "The distance to the next band is the least at one k-point, among the states within 0.1 eV of the edge.", "The remaining notes are on the crystal's structure and ground state.", "The gap in r²SCAN is typically 20 to 30% too narrow, by our tests."], "caution": "The crystal's structure or ground state is in some doubt; see the notes after the results.", "structure": {"cell": {"a": 9.017, "c": 22.728}, "sites": [["Na", "6b", 0, 0, 0], ["Sn", "12c", 0, 0, 0.1431], ["As", "18e", 0.2904, 0, 0.25], ["O", "36f", 0.0239, 0.1813, 0.9165], ["O", "36f", 0.0232, 0.2031, 0.1882]], "relaxed_in": "r²SCAN", "starting_structure": "a calculated one from the Materials Cloud three-dimensional crystals database, as copied in the data set Massive Atomic Diversity"}, "values": {"electron_mass_mₑ": 0.36, "electron_masses_by_direction_mₑ": {"in the ab plane": 0.34, "along c": 0.41}, "electron_density_of_states_mass_mₑ": 0.35, "effective_density_of_conduction_states_at_300_K_per_cm3": 5.3e+18, "conduction_bottom_at": "Γ", "distance_to_the_next_conduction_band_eV": 1.76, "hole_mass_mₑ": 2.3, "hole_masses_by_direction_mₑ": {"in the ab plane": 1.8, "along c": 6.9}, "hole_density_of_states_mass_mₑ": 2.6, "effective_density_of_valence_states_at_300_K_per_cm3": 1e+20, "valence_top_at": "Γ", "distance_to_the_next_valence_band_eV": 0.03}, "ground_state": {"method": "r²SCAN", "program": "dft", "energy_above_hull_meV_per_atom": 6, "magnetic_order": "none"}, "notes_on_the_results": {"notes": ["The remaining notes are on the crystal's structure and ground state.", "The crystal lies 6 meV per atom above another structure of this formula, one built by analogy with a form of NaSn₂P₃O₁₂, in space group R-3."]}, "run_times": {"this_property": ["r²SCAN single point with band energies, 6 runs (36 atoms, 16 k-points): from 8 s (bands at 22 k-points) to 67 s (bands at 320 k-points) on 16 vCPUs (AMD EPYC), summing to 3.1 min.", "BoltzTraP2, band interpolation and Boltzmann transport (36 atoms, 5 bands, 220 irreducible k-points): 6 s on 4 vCPUs (AMD EPYC).", "Together these used 50 vCPU-minutes."]}}